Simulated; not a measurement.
{"formula": "TlAsCl4", "space_group": "P2_1/c", "property": "orbital make-up of the electronic states", "method": {"name": "r²SCAN+rVV10, with Löwdin's projections of the states", "program": "our DFT code", "known_error": "In our tests on 61 crystals, our DFT code and VASP agreed within 0.05 eV on a centre and 1 point on a share nine times in ten, but another choice of orbitals often changes a share by 10 to 60% of itself, and typically moves a centre by 0.1 eV, or by 0.3 for an early metal's d and 0.7 for a metal's p."}, "notes": ["Our DFT code projects the states on free atoms' orbitals, made orthogonal by Löwdin's method, and our own script averages over energy, so counts and shares are approximate.", "A shell's centre is the mean energy of the middle 80% of its filled states, over all its element's atoms, and its marks are the means around their 10% and 90% points. Its count includes its share of the bonds, so a formally empty shell has one too.", "Energies are from the valence-band top, and states are counted down to −17 eV. A shell may have gaps between its marks, so its centre is a mean and needn't be a level. Weight in a distant band can pull a mark far out, and the centre too.", "The shares of the highest filled and the lowest empty state are means over any states that are degenerate with them. Those within 0.3 eV can differ, since a flatter band nearby can outweigh that state.", "The rest of the states lies in shells that aren't named, such as most elements' outer s, or in no orbital, as between the atoms.", "These states are calculated without spin–orbit coupling, which would split Tl 6p.", "The remaining notes are on the crystal's structure and ground state.", "Without spin–orbit coupling, the gap in r²SCAN+rVV10 of a halide of Tl or Pb is typically about 10% too narrow."], "structure": {"cell": {"a": 7.795, "b": 11.465, "c": 8.082, "beta": 107.85}, "sites": [["Tl", "4e", 0.0956, 0.1895, 0.1113], ["As", "4e", 0.3131, 0.6051, 0.8617], ["Cl", "4e", -0.0047, 0.5583, 0.7593], ["Cl", "4e", 0.2675, 0.7133, 0.2482], ["Cl", "4e", 0.3461, 0.1448, 0.4916], ["Cl", "4e", 0.3732, 0.5279, 0.6364]], "relaxed_in": "r²SCAN+rVV10", "starting_structure": "a calculated one from the Alexandria database"}, "values": {"filled_shells": {"Tl 6s": {"electrons_per_atom": 2.0, "centre_eV": -2.92, "lower_mark_eV": -4.8, "upper_mark_eV": -0.3}, "Tl 6p": {"electrons_per_atom": 0.8, "centre_eV": null, "lower_mark_eV": null, "upper_mark_eV": -1.3}, "As 4s": {"electrons_per_atom": 1.9, "centre_eV": -9.46, "lower_mark_eV": -16.1, "upper_mark_eV": -1.0}, "As 4p": {"electrons_per_atom": 2.3, "centre_eV": null, "lower_mark_eV": null, "upper_mark_eV": -2.3}, "Cl 3p": {"electrons_per_atom": 5.3, "centre_eV": -2.24, "lower_mark_eV": -4.5, "upper_mark_eV": -0.8}}, "shares_within_0.3_eV_of_the_valence_band_top_percent": {"Cl 3p": 67, "Tl 6s": 20, "As 4s": 8, "As 4p": 3, "Tl 6p": 1, "the rest": 1}, "shares_within_0.3_eV_of_the_conduction_band_bottom_percent": {"As 4p": 54, "Cl 3p": 26, "Tl 6p": 6, "As 4s": 2, "the rest": 11}, "shares_of_the_highest_filled_state_percent": {"Cl 3p": 68, "Tl 6s": 22, "As 4s": 7, "As 4p": 2, "the rest": 1}, "shares_of_the_lowest_empty_state_percent": {"As 4p": 55, "Cl 3p": 24, "Tl 6p": 8, "As 4s": 1, "the rest": 11}}, "ground_state": {"method": "r²SCAN+rVV10", "program": "our DFT code", "energy_above_hull_meV_per_atom": 33, "magnetic_order": "none"}, "notes_on_the_results": {"notes": ["Part of Tl 6p lies far down, among the s bands, which pull its lower mark down to −15.2 eV, and can pull its centre too, which comes out at −5.23 eV, so neither is given as a value.", "Part of As 4p lies far down, among the s bands, which pull its lower mark down to −14.8 eV, and can pull its centre too, which comes out at −5.26 eV, so neither is given as a value."]}, "run_times": {"this_property": ["Our DFT code, r²SCAN+rVV10 single point with density of states (24 atoms, 48 k-points, 320-point k-mesh for the density of states): 1.7 min on 16 vCPUs (Intel Xeon)."]}}